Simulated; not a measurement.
{"formula": "K2CaMnBr6", "space_group": "R-3", "property": "effective masses", "method": {"name": "r²SCAN+U+rVV10 without spin–orbit coupling or phonons, as the bare bands' conductivity masses, averaged over each edge's carriers at 300 K", "program": "The DFT code and BoltzTraP2 26.3.1"}, "notes": ["A carrier's mass is the harmonic mean over directions.", "The distance to the next band is the least at one k-point, among the states within 0.1 eV of the edge.", "The moments are held in their order, which a real crystal may have lost at 300 K. Another order, even of nearly the same energy, can halve or double a heavy mass.", "Values are capped at 50 mₑ. A heavier mass is only rough, and the interpolation's noise can make it far too light.", "These masses can depend strongly on the U, and with the same U two codes differed by a quarter in one of our tests. Real carriers in such a crystal may hop as small polarons, which are left out.", "The remaining notes are on the crystal's structure and ground state.", "In our tests on five chlorides and bromides, the gap in r²SCAN with a U was up to 1.5 eV too narrow.", "r²SCAN+U+rVV10 can choose the wrong magnetic order, or give one to a crystal that really has none."], "caution": "Some of these results are doubtful; see the notes after them.", "values": {"electron_mass_mₑ": 8.1, "electron_masses_by_direction_mₑ": {"in the ab plane": 5.5, "along c": "over 50"}, "electron_density_of_states_mass_mₑ": 5.4, "effective_density_of_conduction_states_at_300_K_per_cm3": 3.1e+20, "distance_to_the_next_conduction_band_of_its_spin_eV": 0.02, "hole_mass_mₑ": 13, "hole_masses_by_direction_mₑ": {"in the ab plane": 21, "along c": 7.2}, "hole_density_of_states_mass_mₑ": 15, "effective_density_of_valence_states_at_300_K_per_cm3": 1.4e+21, "distance_to_the_next_valence_band_of_its_spin_eV": 0.0}, "structure": {"cell": {"a": 7.709, "c": 18.293}, "sites": [["K", "6c", 0, 0, 0.2649], ["Ca", "3a", 0, 0, 0], ["Mn", "3b", 0, 0, 0.5], ["Br", "18f", 0.0145, 0.4259, 0.2491]], "relaxed_in": "r²SCAN+U+rVV10 (U = 1.7 eV on Mn)", "starting_structure": "a calculated one from the Alexandria database"}, "ground_state": {"method": "r²SCAN+U+rVV10", "program": "dft", "energy_above_hull_meV_per_atom": 38, "magnetic_order": "antiferromagnetic"}, "notes_on_the_results": {"notes": ["Electrons: 5.49 mₑ in the ab plane and 140 along c, with a harmonic mean of 8.08. Their density-of-states mass, with all bands and valleys, is 5.40 mₑ. At the edge's own wavevector, the next band of its spin lies 0.10 eV higher. Among the states within 0.1 eV of the edge, that vertical distance falls to about 0.02 eV.", "The magnetic cell is twice as large as the crystal's primitive cell. That folds the bands, so the next band can be the same one, brought from another wavevector.", "The remaining notes are on the crystal's structure and ground state.", "The spins lie 7.5 Å or more apart and hardly couple, so they would be paramagnetic at all but the lowest temperatures."], "on_the_method": {"known_error": "We have no test on magnets or on bands as narrow as its electrons' and holes', whose masses depend strongly on the functional and the U, and whose real carriers often hop as small polarons."}}, "run_times": {"this_property": ["r²SCAN+U+rVV10 single point with band energies, 6 runs (20 atoms, 64 k-points, spin-polarised): from 14 s (bands at 1 k-point) to 3.7 min (bands at 320 k-points) on 16 vCPUs (Intel Xeon), summing to 8.5 min.", "BoltzTraP2, band interpolation and Boltzmann transport (20 atoms, 20 bands, 140 irreducible k-points): 6 s on 4 vCPUs (Intel Xeon).", "Together these used 2.3 vCPU-hours."]}}